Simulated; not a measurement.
{"formula": "CsYTe3O8", "space_group": "R-3", "property": "an insulator's quasiparticle gap, as photoemission measures it", "method": {"name": "G₀W₀, starting from the crystal as relaxed in r²SCAN", "program": "dft", "settings": {"start": "r²SCAN"}, "as_run": ["G₀W₀ from r²SCAN, by the DFT code, on the structure that r²SCAN relaxed in the DFT code, with the screening's full dependence on frequency and without spin–orbit coupling or phonons."], "by_quantity": ["band gap, least direct gap: G₀W₀ from r²SCAN"], "in_general": "One step of many-body perturbation theory corrects a starting functional's band edges for screened exchange and correlation. Excitons, phonons and spin–orbit coupling, which usually lower absorption edges, are left out. Started from r²SCAN it averaged 0.1 eV above 24 simple solids' measured gaps, and started from HSE06 0.3, scattering by 0.2. From r²SCAN, shallow filled d levels left gaps too narrow, by 1.4 eV in CuCl and 0.5 in ZnO, probably partly because our basis is incomplete. The DFT code calculates the quasiparticle levels. Our own scripts extrapolate them in plane waves and k-points, interpolate the corrections onto the crystal's denser bands, and for heavy atoms may estimate spin–orbit coupling from its effect in r²SCAN."}, "notes": ["G₀W₀ from r²SCAN, by the DFT code, on the structure that r²SCAN relaxed in the DFT code, with the screening's full dependence on frequency and without spin–orbit coupling or phonons."], "caution": "Some of these results are doubtful; see the notes after them.", "values": {"band_gap_by_G₀W₀_from_r²SCAN_in_eV": 5.35, "least_direct_gap_by_G₀W₀_from_r²SCAN_in_eV": 5.39, "excess_of_the_least_direct_gap_over_the_band_gap_by_G₀W₀_from_r²SCAN_in_eV": 0.04}, "structure": {"cell": {"a": 7.341, "c": 29.149}, "sites": [["Cs", "6c", 0, 0, 0.1422], ["Y", "3a", 0, 0, 0], ["Y", "3b", 0, 0, 0.5], ["Te", "18f", 0.0011, 0.4972, 0.9402], ["O", "6c", 0, 0, 0.261], ["O", "6c", 0, 0, 0.383], ["O", "18f", 0.0062, 0.2486, 0.9515], ["O", "18f", 0.0413, 0.5244, 0.1227]], "relaxed_in": "r²SCAN", "starting_structure": "a measured one from the Crystallography Open Database"}, "notes_on_the_results": {"notes": ["Band gap by G₀W₀: 5.35 eV, indirect, from the zone-boundary point k = (0, 0.5, 1) to a point near k = (0.65, −0.29, 0.49). The least direct gap is 5.39 eV, at a point near k = (0.48, −0.19, 0.17). Other k-points, in another valley or along a flat band, lie so near an edge in energy that whether the gap is direct is too close to tell. Taken at face value, the valence band is about as high at a point near k = (0.14, 0.29, 0) as at the zone-boundary point k = (0, 0.5, 1). Here k is in the reciprocal axes of the conventional cell.", "In r²SCAN, G₀W₀'s two edge states lie 3.86 eV apart. With bare exact exchange in place of r²SCAN's exchange and correlation they would lie 11.6 eV apart, so screening takes back 6.3 eV. The quasiparticles' weights Z are 0.77 at the top and 0.81 at the bottom.", "Convergence: 16 k-points, with the screening and the empty bands cut off at 100 eV, give an unconverged 5.04 eV. Extrapolating the mesh, from 8 and 16 points, changes that by −0.04 eV. Extrapolating the basis, by runs with harder PAW files and cutoffs of up to 260 eV on a coarser mesh, and by a remainder that is fitted to higher cutoffs in small cells, changes it by +0.34 eV. An edge lies between the mesh's points, where the correction is interpolated. The numerical error is about ±0.08 eV, mostly from the basis.", "Spin–orbit coupling narrows r²SCAN's gap by 0.04 eV, and with its effect on each edge G₀W₀ would give about 5.32 eV."], "on_the_method": {"caveats": ["An edge lies between the mesh's points, where the correction is interpolated. The numerical error is about ±0.08 eV, mostly from the basis."], "uncertainty_of_the_calculation": {"band gap": "0.08 eV"}}}, "run_times": {"this_calculation": ["G₀W₀@r²SCAN quasiparticle energies with their ground state, 4 runs (26 atoms): from 18 s (2×2×2 k-mesh, 1,146 bands, 100 eV screening cutoff) to 53 s (4 k-points, 2,298 bands, 165 eV screening cutoff) on 16 vCPUs (AMD EPYC), summing to 2.0 min.", "G₀W₀@r²SCAN quasiparticle energies with their ground state (26 atoms, 4 k-points, 1,146 bands, 100 eV screening cutoff): 18 s on 4 vCPUs (AMD EPYC).", "G₀W₀@r²SCAN quasiparticle energies with their ground state (26 atoms, 4 k-points, 4,433 bands, 260 eV screening cutoff): 75 s on 60 vCPUs (AMD EPYC).", "r²SCAN single point with band energies, 2 runs (26 atoms, 25 k-points): 6 s (bands at 2 k-points) and 7 s (bands at 4 k-points) on 4 vCPUs (AMD EPYC).", "r²SCAN+SOC single point with band energies (26 atoms, 25 k-points, with a search for the band edges over many further k-points): 28 s on 16 vCPUs (AMD EPYC).", "Together these used 1.9 vCPU-hours."]}}